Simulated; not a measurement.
{"material": "amorphous Ga₀.₉Si₀.₁O₁.₅₅ on monolayer MoS₂", "family": "amorphous insulators on monolayer channels", "design": {"channel": "MoS2", "host": "Ga", "guest": "Si", "share": 0.1, "nitrogen": 0}, "what": "one periodic stack of amorphous Ga₀.₉Si₀.₁O₁.₅₅ and monolayer MoS₂, with two interfaces", "formula": "Ga48Mo12H8O86S24Si5", "method": "A stack is periodic, with one perfect trigonal prismatic sheet of 12 formula units between the two faces of a film of the insulator. The film was melted and quenched alone by the learned potential PET-MAD, with every mass set to 25 u, and four hydrogens on each face, which extra anions balance (two H₂O in an oxide). Restraints kept it within 21 Å, the anions apart, and each hydrogen on an anion near its face. That potential, with D3's dispersion, laid the sheet on the film and set the stack's height. Then r²SCAN+rVV10 relaxed its atoms for up to about eight steps at Γ, and r²SCAN at one other k-point lined up the sheet and the film's middle by the potentials at their atoms. The insulator's edges are medians over 6 cells of the glass alone, which PET-MAD quenched and r²SCAN relaxed. They are from PBE0 with 1/ε∞ of exact exchange, in one snapshot of PET-MAD's zero-point and 300 K vibrations. The sheet is cut from the 2H crystal, as r²SCAN+rVV10 relaxes that. Its edges are the free sheet's in HSE06, each moved as spin–orbit coupling moves r²SCAN's. The code is our DFT code, but for the crystal, the spin–orbit shifts and the glass's ε∞, which are VASP's.", "check_against_measurements": {"summary": "This method failed its check, against 20 barriers for holes by photoemission on MoS₂ and WS₂ of one or more layers. A change of insulator was 1.31 eV off (root mean square), where 0.5 was allowed and predicting no change gives 1.28. The values were 1.0 eV off, and the worst, one each of TiO₂ and ZnO, 2.5 eV. Three changes of channel on silica were 0.95 eV off, against 0.57. Six conduction edges by internal photoemission were from 0.4 eV too low to 1.4 eV too high. These figures are from before hydrogen was tethered to the anions in the melt. The channel's gap, which the barrier for electrons subtracts, is unchecked, as are the density, the permittivity and the bonds.", "properties": {}}, "caveats": ["The barriers rest on the dipoles of the film's faces, which the potential and the assumed amount of hydrogen set, and the standard errors leave that out. The potential feels no long-range field, and nothing keeps a film unpolarised. So a stack's barriers are for the film's middle, between faces whose own can differ by 2 eV. An insulator that is grown on a sheet may meet it quite differently, and its screening of the sheet's gap isn't included.", "A stack has a gap if r²SCAN gives it over 0.3 eV at its one k-point. The others are averaged in, and the mean is unsound if they are the majority.", "By our own rule, a cell is partly crystallised if its cations' strongest Bragg peak is over half a perfect crystal's. Glassy ones have 0.15 to 0.4 of it, and some lie between.", "The hybrid's gaps of these glasses can miss those of real films by about 2 eV either way. Silica's is 9.9 eV against a measured 8.9 (Afanas'ev and Stesmans, 2000).", "The quick quench leaves defects in some films, such as molecules of water, or silicon with under four anions."], "this_stack": {"electron_barrier_ev": 0.676, "hole_barrier_ev": 2.4, "r2scan_gap_at_one_k_point_ev": 2.099}, "mean_of_all_stacks": {"electron_barrier_ev": 0.382, "hole_barrier_ev": 2.694, "percent_with_a_gap": 100.0}, "partly_crystallised": false, "strongest_bragg_peak_of_the_cations": 0.21, "closest_pair_across_without_hydrogen": {"atoms": "S–Ga", "angstrom": 2.85}, "hydrogens_on_no_anion": 0, "oxygens_with_two_or_more_hydrogens": 1, "silicons_with_under_four_anions": 0, "quench_ps": 15.3, "structure_from_learned_potential": {"lattice_angstrom": [[11.0, 0.0, 0.0], [-5.5, 9.526, 0.0], [0.0, 0.0, 24.888]], "sites_fractional": [["Mo", 0.1766, 0.6492, 0.0644], ["S", 0.8442, 0.3157, 0.0021], ["S", 0.8443, 0.3174, 0.1272], ["Mo", 0.3427, 0.9815, 0.0644], ["S", 0.0108, 0.6491, 0.0015], ["S", 0.0101, 0.6499, 0.1266], ["Mo", 0.1768, 0.1483, 0.0648], ["S", 0.8423, 0.8153, 0.0017], ["S", 0.8442, 0.8156, 0.1269], ["Mo", 0.3431, 0.4827, 0.0658], ["S", 0.0108, 0.1497, 0.0024], ["S", 0.0101, 0.1496, 0.1269], ["Mo", 0.5096, 0.8151, 0.0652], ["S", 0.178, 0.4831, 0.0022], ["S", 0.1768, 0.4842, 0.1275], ["Mo", 0.5128, 0.3168, 0.0645], ["S", 0.1763, 0.9825, 0.0019], ["S", 0.1753, 0.9805, 0.1267], ["Mo", 0.6776, 0.6487, 0.0648], ["S", 0.3441, 0.3174, 0.003], ["S", 0.3464, 0.315, 0.1268], ["Mo", 0.8432, 0.9816, 0.0646], ["S", 0.5091, 0.6466, 0.0037], ["S", 0.5112, 0.6496, 0.1279], ["Mo", 0.678, 0.1491, 0.065], ["S", 0.3436, 0.8151, 0.002], ["S", 0.3426, 0.8161, 0.1273], ["Mo", 0.8444, 0.4833, 0.0642], ["S", 0.5114, 0.1495, 0.0026], ["S", 0.5104, 0.1485, 0.1269], ["Mo", 0.0094, 0.8149, 0.0639], ["S", 0.678, 0.4833, 0.0018], ["S", 0.6789, 0.4834, 0.1269], ["Mo", 0.0112, 0.3173, 0.0647], ["S", 0.676, 0.9816, 0.0028], ["S", 0.6774, 0.9822, 0.1275], ["Ga", 0.2461, 0.957, 0.3025], ["Ga", 0.9265, 0.6209, 0.7468], ["O", 0.5064, 0.6258, 0.3625], ["O", 0.0988, 0.0011, 0.6046], ["O", 0.0832, 0.8975, 0.4461], ["O", 0.8198, 0.6335, 0.5066], ["O", 0.7901, 0.0954, 0.4894], ["Ga", 0.6223, 0.1035, 0.8054], ["O", 0.3278, 0.0701, 0.2429], ["O", 0.1152, 0.7729, 0.3059], ["Ga", 0.7872, 0.251, 0.3474], ["O", 0.9068, 0.6267, 0.8229], ["O", 0.404, 0.8124, 0.3893], ["O", 0.2943, 0.2414, 0.7882], ["O", 0.529, 0.1067, 0.4513], ["Si", 0.27, 0.5816, 0.6207], ["O", 0.2189, 0.6254, 0.6771], ["O", 0.4561, 0.2591, 0.7066], ["O", 0.2004, 0.3105, 0.367], ["Ga", 0.0856, 0.4413, 0.7018], ["Ga", 0.8169, 0.5457, 0.6371], ["O", 0.7173, 0.3521, 0.647], ["O", 0.6397, 0.1464, 0.73], ["Ga", 0.778, 0.7552, 0.5434], ["Ga", 0.5465, 0.6386, 0.441], ["O", 0.9103, 0.9739, 0.6968], ["O", 0.3228, 0.4532, 0.8706], ["O", 0.2026, 0.8228, 0.6218], ["O", 0.5825, 0.4959, 0.4306], ["O", 0.8971, 0.1871, 0.3026], ["O", 0.6563, 0.2898, 0.3276], ["O", 0.1879, 0.0679, 0.3436], ["Ga", 0.1755, 0.2435, 0.6184], ["O", 0.5476, 0.3261, 0.2414], ["Si", 0.2901, 0.2323, 0.3702], ["Ga", 0.2293, 0.8032, 0.6976], ["O", 0.5367, 0.7749, 0.9003], ["O", 0.1332, 0.3857, 0.7625], ["Ga", 0.8582, 0.1334, 0.5635], ["O", 0.928, 0.3091, 0.3957], ["O", 0.8275, 0.0523, 0.8912], ["Ga", 0.7063, 0.7448, 0.3456], ["O", 0.6937, 0.7343, 0.8394], ["O", 0.9456, 0.1104, 0.7993], ["O", 0.9077, 0.8343, 0.3371], ["O", 0.2846, 0.0594, 0.5317], ["O", 0.7934, 0.2332, 0.8298], ["O", 0.6136, 0.7193, 0.5148], ["O", 0.4015, 0.6467, 0.7981], ["Ga", 0.7158, 0.0226, 0.2905], ["Ga", 0.1056, 0.7121, 0.8361], ["O", 0.4085, 0.3095, 0.3234], ["Si", 0.9023, 0.1809, 0.8472], ["O", 0.2071, 0.6249, 0.5685], ["O", 0.0982, 0.4371, 0.2576], ["O", 0.445, 0.0858, 0.7962], ["Si", 0.1098, 0.6975, 0.5791], ["O", 0.9594, 0.5677, 0.595], ["Ga", 0.2138, 0.4933, 0.8212], ["Ga", 0.9942, 0.7104, 0.4677], ["O", 0.1027, 0.6164, 0.4681], ["Ga", 0.5298, 0.3115, 0.634], ["Ga", 0.5905, 0.5743, 0.7003], ["Ga", 0.4601, 0.7322, 0.5386], ["O", 0.5735, 0.3076, 0.5196], ["Ga", 0.0939, 0.9677, 0.5249], ["O", 0.9193, 0.6163, 0.3999], ["O", 0.1225, 0.7313, 0.76], ["O", 0.928, 0.4652, 0.7193], ["O", 0.3257, 0.7005, 0.2764], ["O", 0.622, 0.9339, 0.7988], ["Si", 0.3331, 0.2936, 0.7272], ["O", 0.9375, 0.708, 0.6804], ["Ga", 0.416, 0.1753, 0.4844], ["Ga", 0.2665, 0.6628, 0.4296], ["O", 0.4079, 0.4606, 0.717], ["O", 0.8077, 0.795, 0.6149], ["Ga", 0.9215, 0.6706, 0.3294], ["Ga", 0.4521, 0.7353, 0.3269], ["O", 0.561, 0.4719, 0.8545], ["Ga", 0.4428, 0.0781, 0.7189], ["O", 0.1424, 0.5813, 0.8602], ["Ga", 0.5742, 0.0347, 0.5898], ["Ga", 0.6997, 0.8975, 0.8582], ["Ga", 0.5024, 0.0048, 0.3907], ["O", 0.0384, 0.3132, 0.8756], ["O", 0.3329, 0.2097, 0.4282], ["O", 0.6435, 0.8358, 0.2974], ["O", 0.7133, 0.8099, 0.4171], ["O", 0.2538, 0.9896, 0.6945], ["O", 0.4783, 0.1025, 0.6284], ["Ga", 0.3549, 0.2509, 0.2462], ["Ga", 0.0322, 0.9522, 0.3865], ["O", 0.7997, 0.3855, 0.4587], ["Ga", 0.6861, 0.4631, 0.4771], ["Ga", 0.2846, 0.0368, 0.6153], ["O", 0.9363, 0.5135, 0.2995], ["Ga", 0.7901, 0.2853, 0.6978], ["O", 0.0399, 0.1942, 0.5674], ["O", 0.0819, 0.7884, 0.5343], ["O", 0.4241, 0.0315, 0.3296], ["Ga", 0.7, 0.2103, 0.4908], ["O", 0.4728, 0.9015, 0.5415], ["O", 0.6783, 0.0594, 0.3635], ["Ga", 0.7378, 0.885, 0.6602], ["O", 0.517, 0.0245, 0.8844], ["O", 0.3453, 0.1737, 0.8932], ["Ga", 0.5296, 0.1484, 0.269], ["O", 0.909, 0.9289, 0.5129], ["O", 0.4197, 0.8831, 0.7152], ["O", 0.1771, 0.208, 0.6957], ["O", 0.936, 0.2482, 0.6863], ["Ga", 0.9825, 0.883, 0.656], ["O", 0.7308, 0.202, 0.5635], ["O", 0.6063, 0.7535, 0.705], ["Ga", 0.4958, 0.6159, 0.8557], ["O", 0.1866, 0.4162, 0.6352], ["Ga", 0.0155, 0.2226, 0.3638], ["Ga", 0.4961, 0.7949, 0.7522], ["O", 0.3446, 0.245, 0.6093], ["O", 0.7182, 0.0009, 0.6145], ["O", 0.2122, 0.2837, 0.2391], ["O", 0.1834, 0.8749, 0.8722], ["Ga", 0.6004, 0.4164, 0.3109], ["O", 0.4324, 0.6507, 0.606], ["O", 0.7264, 0.5983, 0.3112], ["O", 0.7202, 0.5658, 0.7472], ["Ga", 0.0046, 0.1573, 0.7315], ["Ga", 0.7271, 0.5915, 0.8209], ["O", 0.6405, 0.0875, 0.2426], ["Ga", 0.1491, 0.6098, 0.3026], ["O", 0.6312, 0.5187, 0.6345], ["O", 0.3822, 0.6304, 0.4721], ["Ga", 0.3777, 0.326, 0.8494], ["O", 0.9634, 0.0668, 0.4054], ["Ga", 0.9757, 0.485, 0.4191], ["Ga", 0.8212, 0.9699, 0.4552], ["O", 0.1487, 0.5575, 0.3734], ["Ga", 0.3514, 0.0183, 0.8593], ["H", 0.9021, 0.4885, 0.2631], ["H", 0.155, 0.2357, 0.2081], ["H", 0.0157, 0.3473, 0.268], ["H", 0.1711, 0.4119, 0.2504], ["H", 0.0318, 0.3967, 0.8839], ["H", 0.47, 0.808, 0.9012], ["H", 0.2574, 0.1354, 0.9125], ["H", 0.56, 0.0839, 0.9151]]}, "structure_after_r2scan": {"lattice_angstrom": [[11.0, 0.0, 0.0], [-5.5, 9.526, 0.0], [0.0, 0.0, 24.888]], "sites_fractional": [["Mo", 0.2186, 0.6513, 0.0727], ["S", 0.8851, 0.3169, 0.0098], ["S", 0.8854, 0.3175, 0.1356], ["Mo", 0.3847, 0.9843, 0.0726], ["S", 0.0518, 0.6504, 0.0096], ["S", 0.0517, 0.6511, 0.1354], ["Mo", 0.2181, 0.1501, 0.0726], ["S", 0.8836, 0.817, 0.0098], ["S", 0.8853, 0.8172, 0.1357], ["Mo", 0.385, 0.4847, 0.0733], ["S", 0.0513, 0.1504, 0.0098], ["S", 0.0512, 0.1506, 0.1351], ["Mo", 0.5514, 0.8173, 0.0736], ["S", 0.2192, 0.485, 0.0098], ["S", 0.2186, 0.4855, 0.1353], ["Mo", 0.5532, 0.3182, 0.0726], ["S", 0.2179, 0.9838, 0.0096], ["S", 0.2167, 0.9822, 0.1349], ["Mo", 0.7185, 0.6505, 0.0732], ["S", 0.3856, 0.3189, 0.0104], ["S", 0.3863, 0.3168, 0.1349], ["Mo", 0.8841, 0.9834, 0.0728], ["S", 0.5519, 0.6504, 0.011], ["S", 0.5518, 0.6505, 0.1365], ["Mo", 0.7186, 0.1505, 0.0731], ["S", 0.3856, 0.8177, 0.0103], ["S", 0.3845, 0.8184, 0.1359], ["Mo", 0.8854, 0.484, 0.0725], ["S", 0.5526, 0.1513, 0.0101], ["S", 0.5516, 0.1511, 0.1352], ["Mo", 0.051, 0.8169, 0.0722], ["S", 0.7192, 0.485, 0.0098], ["S", 0.7197, 0.4842, 0.1355], ["Mo", 0.0523, 0.3183, 0.0726], ["S", 0.7168, 0.9826, 0.0107], ["S", 0.7185, 0.9843, 0.1362], ["Ga", 0.26, 0.9868, 0.3002], ["Ga", 0.9075, 0.6114, 0.745], ["O", 0.5082, 0.6384, 0.3547], ["O", 0.0816, 0.9907, 0.602], ["O", 0.0801, 0.9039, 0.4432], ["O", 0.8097, 0.6265, 0.496], ["O", 0.776, 0.0916, 0.4876], ["Ga", 0.6038, 0.0928, 0.8057], ["O", 0.34, 0.1051, 0.2436], ["O", 0.1305, 0.8028, 0.307], ["Ga", 0.7731, 0.2645, 0.3689], ["O", 0.8901, 0.6193, 0.821], ["O", 0.4053, 0.8203, 0.3822], ["O", 0.2736, 0.2286, 0.7871], ["O", 0.5081, 0.0954, 0.4531], ["Si", 0.2482, 0.5694, 0.616], ["O", 0.2005, 0.6149, 0.6731], ["O", 0.4362, 0.2459, 0.7061], ["O", 0.2045, 0.3297, 0.3676], ["Ga", 0.0674, 0.4312, 0.6993], ["Ga", 0.7952, 0.5341, 0.6362], ["O", 0.6979, 0.3401, 0.6454], ["O", 0.6211, 0.1366, 0.7301], ["Ga", 0.7675, 0.7441, 0.5365], ["Ga", 0.5439, 0.6429, 0.4314], ["O", 0.8895, 0.9619, 0.6922], ["O", 0.3033, 0.4389, 0.8688], ["O", 0.181, 0.8109, 0.6192], ["O", 0.5908, 0.4997, 0.414], ["O", 0.9035, 0.2004, 0.304], ["O", 0.678, 0.3277, 0.3318], ["O", 0.1949, 0.088, 0.3445], ["Ga", 0.1579, 0.2327, 0.6167], ["O", 0.5655, 0.3593, 0.2448], ["Si", 0.2919, 0.2494, 0.3716], ["Ga", 0.2111, 0.7913, 0.6951], ["O", 0.5151, 0.7569, 0.902], ["O", 0.114, 0.3747, 0.7599], ["Ga", 0.8397, 0.1263, 0.5621], ["O", 0.9445, 0.325, 0.3995], ["O", 0.81, 0.0391, 0.8896], ["Ga", 0.7143, 0.7692, 0.3392], ["O", 0.672, 0.7231, 0.8375], ["O", 0.9246, 0.0973, 0.7959], ["O", 0.9159, 0.8606, 0.3321], ["O", 0.2717, 0.0525, 0.5306], ["O", 0.7756, 0.2213, 0.8296], ["O", 0.5969, 0.6905, 0.5085], ["O", 0.3826, 0.634, 0.7967], ["Ga", 0.7246, 0.0531, 0.2928], ["Ga", 0.0888, 0.7015, 0.8337], ["O", 0.4175, 0.3281, 0.3282], ["Si", 0.8834, 0.166, 0.8451], ["O", 0.1792, 0.6099, 0.5651], ["O", 0.0969, 0.4505, 0.255], ["O", 0.4256, 0.074, 0.7967], ["Si", 0.0868, 0.6872, 0.576], ["O", 0.9326, 0.5609, 0.5905], ["Ga", 0.1928, 0.478, 0.8199], ["Ga", 0.99, 0.7147, 0.4608], ["O", 0.105, 0.628, 0.4601], ["Ga", 0.5103, 0.2999, 0.6343], ["Ga", 0.5705, 0.5633, 0.7002], ["Ga", 0.4495, 0.7167, 0.532], ["O", 0.5656, 0.3138, 0.5142], ["Ga", 0.0811, 0.9625, 0.5226], ["O", 0.9167, 0.6226, 0.3925], ["O", 0.1039, 0.7196, 0.7573], ["O", 0.909, 0.4561, 0.7161], ["O", 0.331, 0.7186, 0.2675], ["O", 0.5987, 0.9209, 0.7996], ["Si", 0.3129, 0.2813, 0.7262], ["O", 0.916, 0.6975, 0.6784], ["Ga", 0.4021, 0.1726, 0.4843], ["Ga", 0.268, 0.6707, 0.4209], ["O", 0.3878, 0.448, 0.7158], ["O", 0.7885, 0.7826, 0.609], ["Ga", 0.9274, 0.696, 0.3224], ["Ga", 0.4554, 0.7502, 0.3185], ["O", 0.5431, 0.4591, 0.8528], ["Ga", 0.4231, 0.0652, 0.72], ["O", 0.1242, 0.5699, 0.8578], ["Ga", 0.5543, 0.0214, 0.5863], ["Ga", 0.675, 0.8834, 0.8596], ["Ga", 0.4948, 0.0094, 0.3893], ["O", 0.0229, 0.2992, 0.8719], ["O", 0.33, 0.2287, 0.4312], ["O", 0.6487, 0.8629, 0.2953], ["O", 0.7125, 0.816, 0.4132], ["O", 0.2374, 0.9784, 0.6925], ["O", 0.4605, 0.0911, 0.6246], ["Ga", 0.3787, 0.2908, 0.2488], ["Ga", 0.0371, 0.9684, 0.384], ["O", 0.77, 0.3624, 0.4432], ["Ga", 0.6766, 0.4569, 0.4677], ["Ga", 0.2671, 0.0264, 0.6142], ["O", 0.9499, 0.5567, 0.2865], ["Ga", 0.7703, 0.274, 0.6964], ["O", 0.02, 0.1818, 0.5665], ["O", 0.0633, 0.7805, 0.5307], ["O", 0.4353, 0.0634, 0.3308], ["Ga", 0.6821, 0.204, 0.4893], ["O", 0.4643, 0.8869, 0.5369], ["O", 0.6793, 0.0733, 0.3689], ["Ga", 0.717, 0.8703, 0.6557], ["O", 0.5007, 0.0175, 0.8857], ["O", 0.3267, 0.1628, 0.893], ["Ga", 0.552, 0.1951, 0.2724], ["O", 0.8955, 0.9217, 0.509], ["O", 0.4006, 0.8718, 0.7144], ["O", 0.1579, 0.1961, 0.6938], ["O", 0.9165, 0.2377, 0.6837], ["Ga", 0.9612, 0.8701, 0.6518], ["O", 0.7109, 0.1942, 0.5614], ["O", 0.5862, 0.7427, 0.7021], ["Ga", 0.4754, 0.6023, 0.8548], ["O", 0.168, 0.405, 0.6322], ["Ga", 0.0195, 0.2358, 0.3615], ["Ga", 0.4776, 0.7835, 0.7515], ["O", 0.3274, 0.235, 0.6081], ["O", 0.6996, 0.9916, 0.6123], ["O", 0.2294, 0.315, 0.2422], ["O", 0.166, 0.8621, 0.871], ["Ga", 0.6067, 0.45, 0.3396], ["O", 0.4095, 0.635, 0.5992], ["O", 0.7297, 0.6188, 0.3108], ["O", 0.7013, 0.5564, 0.7465], ["Ga", 0.9837, 0.1447, 0.7282], ["Ga", 0.7098, 0.5829, 0.8205], ["O", 0.6437, 0.1124, 0.2457], ["Ga", 0.1524, 0.6338, 0.2921], ["O", 0.6099, 0.5064, 0.6348], ["O", 0.3767, 0.6282, 0.463], ["Ga", 0.3602, 0.3134, 0.848], ["O", 0.9676, 0.0808, 0.4055], ["Ga", 0.9895, 0.5056, 0.4071], ["Ga", 0.8197, 0.9775, 0.4514], ["O", 0.1525, 0.5751, 0.3627], ["Ga", 0.3341, 0.0071, 0.8606], ["H", 0.8907, 0.505, 0.2567], ["H", 0.1658, 0.2512, 0.2152], ["H", 0.0129, 0.3658, 0.2685], ["H", 0.1689, 0.4215, 0.2507], ["H", 0.0109, 0.3762, 0.885], ["H", 0.4453, 0.7855, 0.9056], ["H", 0.2401, 0.1269, 0.9131], ["H", 0.5437, 0.0749, 0.9171]]}, "definitions": "The barrier for holes is the channel's valence edge less the insulator's, and that for electrons is the insulator's conduction edge less the channel's. By our own rule, the glass's valence edge passes over one filled level for every 20 anions, which in oxides usually puts it 0.2 to 0.7 eV under the highest, and with nitrogen can put it further. Its conduction edge passes over up to as many empty levels that are spread over fewer than ten atoms.", "run_times": ["r²SCAN and HSE06 on the channel in our DFT code, 2 runs (3 to 12 atoms): 8 to 30 s each on 16 vCPUs (AMD EPYC, Intel Xeon).", "melt, quench and vibrations of the glass with PET-MAD, 6 runs (125 atoms): 2,671 to 3,158 s each on 4 vCPUs (AMD EPYC).", "r²SCAN relaxation of the glass in our DFT code, 6 runs (125 atoms): 157 to 601 s each on 16 vCPUs (AMD EPYC, Intel Xeon).", "levels of the glass in our DFT code, once with HSE06 and twice with dielectric-dependent PBE0, 6 runs (125 atoms): 372 to 672 s each on 16 vCPUs (AMD EPYC).", "melt and quench of the film with PET-MAD, 16 runs (147 atoms): 2,360 to 4,564 s each on 4 vCPUs (AMD EPYC).", "relaxation of the sheet on the film with PET-MAD and D3, 16 runs (183 atoms): 611 to 953 s each on 4 vCPUs (AMD EPYC).", "r²SCAN+rVV10 relaxation of the stack in our DFT code, 16 runs (183 atoms): 59 to 314 s each on 16 vCPUs (AMD EPYC)."]}